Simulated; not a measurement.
{"formula": "Ca3Mo2Si3O12", "space_group": "Ia-3d", "property": "lattice thermal conductivity", "of": {"temperature_K": 300}, "method": {"name": "the phonons' Boltzmann equation with three-phonon, four-phonon and isotope scattering but none by spins, and wave-like tunnelling between branches, on forces from r²SCAN+U", "program": "The DFT code, phono3py 4.13 and FourPhonon 1.3, with our own scripts for the force constants and the isotopes' scattering", "known_error": "In our test of r²SCAN near 300 K on 44 crystals that are bonded in three dimensions, it lay typically 13% above single crystals' measured values and 50% above polycrystals', and one in ten was off by a factor of 2. None of those was a metal or a magnet, or held hydrogen. Our tests used an earlier version of our scripts."}, "notes": ["The crystal is taken as perfectly ordered, and any mixing of its elements on one kind of site, as in a solid solution, would usually lower the conductivity, and greatly if their masses differ widely.", "The conductivity is a mean over directions, for the perfect lattice as it is at 0 K, whether or not that survives to this temperature.", "The force constants were fitted to the forces in 18 randomly displaced supercells, with Born charges found by perturbation theory with PBEsol+U, on the crystal as relaxed in that, with a U of 4.38 eV on Mo.", "The forces are those of the antiferromagnetic state that was calculated, at 0 K. Heat that the spins carry is left out, and so is their scattering of phonons. That scattering would lower the lattice's part, above all where the spins are disordered. In our test at 300 K, MnF₂, MnO and MnTe, and NiO and Fe₂O₃ with a U, came out at 0.7 to 1.4 times their measured conductivities, but Cr₂O₃ at 3.4 times.", "The strongest bonds set the cubic forces' share, which says little of a loosely held atom.", "The carriers' medians are weighted by the heat that each mode carries, and that of the free path needn't be the product of the other two. These medians follow whichever modes still carry the heat, so more scattering can raise them.", "Branches are counted from the lowest at each wavevector.", "The phonons' mesh has 125 wavevectors, and a listed mode's share of the heat is that of all its equivalent wavevectors together. The modes nearest Γ also stand for the longer waves that the mesh misses, so their shares, and those of the lowest frequencies, depend on the mesh.", "Tunnelling between branches is in the conductivity, and is left out of the shares of the heat and of the medians.", "The heat capacity and the diffusivity too are the vibrations' alone.", "Wavevectors q are in the reciprocal axes of the conventional cell.", "The remaining notes are on the crystal's structure and ground state.", "The gap in r²SCAN+U may be too narrow, but a U on Mo or W can also open a gap in a crystal that is really a metal.", "r²SCAN+U can choose the wrong magnetic order, or give one to a crystal that really has none."], "structure": {"cell": {"a": 12.286}, "sites": [["Ca", "24c", 0.125, 0, 0.25], ["Mo", "16a", 0, 0, 0], ["Si", "24d", 0.375, 0, 0.25], ["O", "96h", 0.0409, 0.0517, 0.6598]], "relaxed_in": "r²SCAN+U (U = 2.7 eV on Mo)", "starting_structure": "a calculated one from the Alexandria database"}, "values": {"conductivity_W_per_m_K": 6.1, "isotopically_pure_conductivity_W_per_m_K": 6.2, "conductivity_in_100_nm_grains_W_per_m_K": 4.4, "frequency_below_which_heat_is_carried_in_100_nm_grains_cm-1": {"50%": 96, "90%": 239}, "percent_of_heat_by_the_lowest_three_branches_in_100_nm_grains": 52, "lattice_thermal_diffusivity_mm2_per_s": 2.5, "isochoric_heat_capacity_MJ_per_m3_K": 2.49, "heat_carriers": {"median_free_path_nm": 41, "median_speed_km_per_s": 3.9, "median_lifetime_ps": 8.6, "percent_of_heat_capacity_that_carries_half_the_heat": 0.65}, "frequency_below_which_heat_is_carried_cm-1": {"50%": 69, "90%": 199}, "percent_of_heat_by_frequency_cm-1": {"0 to 50": 19, "50 to 100": 49, "100 to 150": 18, "150 to 200": 5, "200 to 250": 4, "250 to 300": 2, "over 300": 4}, "percent_of_heat_by_branch": {"1": 20, "2": 21, "3": 25, "4": 3, "5": 4, "6": 1, "7 to 240": 26}, "modes_that_carry_the_most_heat": [{"branch": 3, "at": "q = (1/5, 1/5, 0)", "equivalent_wavevectors": 12, "frequency_cm-1": 57, "speed_km_per_s": 7.2, "lifetime_ps": 17, "percent_of_heat": 13.1}, {"branch": 2, "at": "q = (1/5, 1/5, 0)", "equivalent_wavevectors": 12, "frequency_cm-1": 36, "speed_km_per_s": 4.6, "lifetime_ps": 28, "percent_of_heat": 8.7}, {"branch": 1, "at": "q = (1/5, 1/5, 0)", "equivalent_wavevectors": 12, "frequency_cm-1": 29, "speed_km_per_s": 3.7, "lifetime_ps": 35, "percent_of_heat": 7.3}, {"branch": 3, "at": "q = (2/5, 1/5, 1/5)", "equivalent_wavevectors": 24, "frequency_cm-1": 96, "speed_km_per_s": 6.5, "lifetime_ps": 6.9, "percent_of_heat": 6.3}, {"branch": 1, "at": "q = (2/5, 1/5, 1/5)", "equivalent_wavevectors": 24, "frequency_cm-1": 53, "speed_km_per_s": 4.0, "lifetime_ps": 13, "percent_of_heat": 4.7}, {"branch": 2, "at": "q = (2/5, 1/5, 1/5)", "equivalent_wavevectors": 24, "frequency_cm-1": 57, "speed_km_per_s": 4.2, "lifetime_ps": 12, "percent_of_heat": 4.6}, {"branch": 10, "at": "q = (3/5, 1/5, 0)", "equivalent_wavevectors": 24, "frequency_cm-1": 126, "speed_km_per_s": 6.1, "lifetime_ps": 4.6, "percent_of_heat": 3.2}, {"branch": 2, "at": "q = (3/5, 1/5, 0)", "equivalent_wavevectors": 24, "frequency_cm-1": 68, "speed_km_per_s": 4.0, "lifetime_ps": 9.7, "percent_of_heat": 3.0}], "heat_capacity_weighted_anharmonic_linewidth_percent_of_frequency": 1.1, "cubic_forces_at_classical_thermal_displacements_percent_of_harmonic": 14, "four_phonon_percent_of_heat_carrying_phonons_scattering": 5, "tunnelling_percent_of_conductivity": 16}, "ground_state": {"method": "r²SCAN+U", "program": "dft", "energy_above_hull_meV_per_atom": 0, "magnetic_order": "antiferromagnetic"}, "notes_on_the_results": {"notes": ["The isotopes' scattering is by Tamura's formula, with each atom's density of modes from our own sum over 4,166 wavevectors, in place of phono3py's widths.", "The conductivity may not be converged, since the mesh of phonons has only 125 wavevectors.", "The conductivity would be 4% higher without four-phonon scattering, and 1% higher in the relaxation-time approximation.", "Our own correction for the longest sound waves, which phono3py's mesh samples poorly, gives 14% of the conductivity.", "The grains' walls are taken to scatter every phonon. The conductivity in grains includes 0.99 W/(m K) of tunnelling, which was calculated again with the walls' scattering added to the modes' widths.", "Tunnelling isn't calculated again for the mean values without four-phonon scattering and with one isotope of each element, but is held at 0.99 W/(m K).", "By the fitted force constants, the lowest optical mode at Γ is 118 cm⁻¹, with 40% of its kinetic energy on Mo, 36% on Ca and 18% on O; and the lowest mode of the waves that double the cell, at N, is 71 cm⁻¹, moving the atoms mostly across the wavevector, with 34% of its kinetic energy on Mo, 32% on O, 21% on Ca and 14% on Si. A mode can be low because its atoms are heavy, so these shares needn't show which atom is held most loosely.", "A separate calculation of its harmonic spectrum, by frozen waves, found no imaginary mode at its own wavevectors."]}, "run_times": {"this_property": ["Drawing of randomly displaced supercells: 6 s on 4 vCPUs (AMD EPYC).", "r²SCAN+U single point, 22 runs (spin-polarised): from 61 s (240 atoms, 2 k-points) to 4.1 min (400 atoms, 2 k-points) on 16 vCPUs (AMD EPYC), summing to 53 min.", "PBEsol+U single point, 2 runs (80 atoms, spin-polarised): 11 s (3×3×3 k-mesh) and 36 s (4×4×4 k-mesh) on 16 vCPUs (AMD EPYC).", "PBEsol+U relaxation (80 atoms, 3×3×3 k-mesh, spin-polarised, 6 steps): 31 s on 16 vCPUs (AMD EPYC).", "PBEsol+U single point with band energies, 2 runs (80 atoms, 4×4×4 k-mesh, spin-polarised): 35 s (bands at 4 k-points) and 39 s (bands at 8 k-points) on 16 vCPUs (AMD EPYC).", "PBEsol+U DFPT permittivity and Born charges with their ground state (80 atoms, 3×3×3 k-mesh, further k-points of its own for the field's response, spin-polarised): 99 s on 16 vCPUs (AMD EPYC).", "phono3py and FourPhonon, phonon Boltzmann transport with three-phonon scattering and randomly sampled four-phonon processes, after a fit of force constants to given forces (80 atoms, 125 three-phonon q-points): 13 min on 60 vCPUs (AMD EPYC).", "Together these used 28 vCPU-hours."]}}